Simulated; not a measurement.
{"formula": "RbK2PtO2", "space_group": "Pnnm", "property": "orbital make-up of the electronic states", "method": {"name": "r²SCAN, with Löwdin's projections of the states", "program": "our DFT code", "known_error": "In our tests on 61 crystals, our DFT code and VASP agreed within 0.05 eV on a centre and 1 point on a share nine times in ten, but another choice of orbitals often changes a share by 10 to 60% of itself, and typically moves a centre by 0.1 eV, or by 0.3 for an early metal's d and 0.7 for a metal's p."}, "notes": ["Our DFT code projects the states on free atoms' orbitals, made orthogonal by Löwdin's method, and our own script averages over energy, so counts and shares are approximate.", "A shell's centre is the mean energy of the middle 80% of its filled states, over all its element's atoms, and its marks are the means around their 10% and 90% points. Its count includes its share of the bonds, so a formally empty shell has one too.", "What a shell has below the lowest energy that is counted, as in the 2s bands of N, O and F, is left out, so its count can be short.", "Energies are from the valence-band top, and states are counted down to −12 eV, or −17 for Rb 4p and K 3p. A shell may have gaps between its marks, so its centre is a mean and needn't be a level. Weight in a distant band can pull a mark far out, and the centre too.", "The shares of the highest filled and the lowest empty state are means over any states that are degenerate with them. Those within 0.3 eV can differ, since a flatter band nearby can outweigh that state.", "The rest of the states lies in shells that aren't named, such as most elements' outer s, or in no orbital, as between the atoms. Most metals' empty p shells aren't projected on, so their neighbours' counts and shares take in part of that weight.", "These states are calculated without spin–orbit coupling, which would split Pt 5d and Rb 4p.", "The remaining notes are on the crystal's structure and ground state.", "The magnetic orders were compared without spin–orbit coupling, which is strong on Pt, and can change which is lowest.", "r²SCAN can choose the wrong magnetic order, or give one to a crystal that really has none."], "caution": "The crystal's structure or ground state is in some doubt; see the notes after the results.", "structure": {"cell": {"a": 5.863, "b": 10.538, "c": 4.503}, "sites": [["Rb", "2a", 0, 0, 0], ["K", "4g", 0.4113, 0.2267, 0], ["Pt", "2c", 0, 0.5, 0], ["O", "4g", 0.2428, 0.6249, 0]], "relaxed_in": "r²SCAN", "starting_structure": "a calculated one from the Alexandria database"}, "values": {"filled_shells": {"Rb 4p": {"electrons_per_atom": 6.0, "centre_eV": -12.25, "lower_mark_eV": -12.5, "upper_mark_eV": -12.1}, "K 3p": {"electrons_per_atom": 5.9, "centre_eV": -14.51, "lower_mark_eV": -14.7, "upper_mark_eV": -14.4}, "Pt 5d": {"electrons_per_atom": 8.6, "centre_eV": -2.67, "lower_mark_eV": -5.1, "upper_mark_eV": -0.6}, "O 2p": {"electrons_per_atom": 5.1, "centre_eV": -3.36, "lower_mark_eV": -5.5, "upper_mark_eV": -1.1}}, "shares_within_0.3_eV_of_the_valence_band_top_percent": {"Pt 5d": 51, "O 2p": 45, "the rest": 4}, "shares_within_0.3_eV_of_the_conduction_band_bottom_percent": {"Pt 5d": 51, "O 2p": 43, "the rest": 6}, "shares_of_the_highest_filled_state_percent": {"Pt 5d": 50, "O 2p": 47, "the rest": 3}, "shares_of_the_lowest_empty_state_percent": {"Pt 5d": 55, "O 2p": 36, "the rest": 9}, "other_spins_edge_below_the_valence_band_top_eV": 0.26, "other_spins_edge_above_the_conduction_band_bottom_eV": 1.36, "top_and_bottom_have_opposite_spins": false}, "ground_state": {"method": "r²SCAN", "program": "our DFT code", "energy_above_hull_meV_per_atom": 0, "magnetic_order": "ferromagnetic", "kind_of_order_is_decided_in_this_method": false}, "notes_on_the_results": {"notes": ["The highest energy at which Rb 4p holds most of the states is −12.03 eV, and the next band begins 6.10 eV above that. The highest energy at which K 3p holds most of the states is −14.33 eV, and the next band begins 1.80 eV above that.", "The remaining notes are on the crystal's structure and ground state.", "The magnetic order is undecided, since the lowest states are too close to rank with confidence.", "The gap depends on the order: in r²SCAN and on the same k-points, another state, with opposed spins and no net moment, has a gap that is 0.11 eV wider.", "Without a U, the gap in r²SCAN of a compound with moments on an open d shell can be several times too narrow."]}, "run_times": {"this_property": ["Our DFT code, r²SCAN single point with density of states (12 atoms, 105 k-points, 720-point k-mesh for the density of states, spin-polarised): 95 s on 16 vCPUs (Intel Xeon)."]}}